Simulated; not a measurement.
{"formula": "Mo2Fe5SiB2", "space_group": "P4/mbm", "property": "relaxed structure and formation energy", "method": {"name": "r²SCAN", "program": "dft", "known_error": "On magnetic metals in our tests, it missed measured formation enthalpies by 0.08 eV per atom and volumes by 2% on average. Its competing phases and elements may have used any of our builds. Put on one zero, their energies agreed within 0.13 meV per atom in nine of ten, but about one magnetic run in fifty ended in another state."}, "notes": ["A learned potential took the relaxation's first steps, and DFT finished it. No distortion of lower symmetry was looked for, except any that an order of spins or orbitals brings, so the crystal may be unstable against one.", "The hull is built from a list of measured and predicted phases of these elements, in the same method. Most of those were relaxed by a learned potential and then loosely by DFT, which in a few left the potential's cell as it was.", "In our tests the cohesive energies of 22 transition metals missed by 0.4 eV per atom on average, and a compound carries its elements' errors in proportion.", "The states at the Fermi level are averaged over about 0.1 eV.", "A label such as Fe1 counts that element's sites, in the structure's order.", "Our list of phases has no other structure of this formula, so none was compared.", "r²SCAN puts the magnetic metals Cr, Fe and Co too low in energy beside many of their compounds, so one that has been made can seem unstable, most of all where that element is among its competing phases. In our tests, the formation energies of CoSb, Co₂P, Zr₂Co, HfCo₂, FeGe, FeSi and Cr₃Si lay about 0.1 to 0.2 eV per atom above measured ones, but those of Pt's alloys with Cr or Fe (CrPt₃, FePt, FePt₃ and Fe₃Pt) lay about as far below.", "r²SCAN can give a metal moments that are too large, or that the real one lacks, and can choose the wrong order."], "structure": {"cell": {"a": 8.645, "c": 2.77}, "sites": [["Mo", "4g", 0.1785, 0.6785, 0], ["Fe", "2c", 0, 0.5, 0.5], ["Fe", "8j", 0.0622, 0.2131, 0.5], ["Si", "2a", 0, 0, 0], ["B", "4g", 0.3769, 0.8769, 0]], "relaxed_in": "r²SCAN", "before_relaxation": {"source": "a calculated one from the Alexandria database", "space_group": "P4/mbm", "cell": {"a": 8.669, "c": 2.751}, "sites": [["Mo", "4g", 0.1779, 0.6779, 0], ["Fe", "2c", 0, 0.5, 0.5], ["Fe", "8j", 0.0636, 0.2125, 0.5], ["Si", "2a", 0, 0, 0], ["B", "4g", 0.3767, 0.8767, 0]]}}, "values": {"formation_energy_eV_per_atom": -0.158, "energy_above_hull_meV_per_atom": 158, "cohesive_energy_eV_per_atom": 5.32, "band_gap_eV": 0.0, "states_at_fermi_level_per_eV_per_atom": 0.6, "unenhanced_sommerfeld_coefficient_mJ_per_K2_per_mol_of_atoms": 1.42, "density_g_per_cm3": 8.35, "volume_Å3_per_atom": 10.35, "magnetic_order": "antiferromagnetic", "kind_of_order_is_decided_in_this_method": true, "net_moment_μB_per_formula_unit": 0.0, "dimensions_of_bonding": 3, "is_polar": false, "nearest_neighbours_Å": {"Fe–B": 2.05, "Fe–Si": 2.37, "Mo–B": 2.43}, "neighbours": {"Mo": "3 B (1 at 2.43 and 2 at 2.65 Å), 10 Fe (2 at 2.59, 4 at 2.65 and 4 at 2.67 Å) and 2 Mo at 2.77 Å", "Fe1": "4 B at 2.05 Å, 6 Fe (4 at 2.54 and 2 at 2.77 Å) and 4 Mo at 2.59 Å", "Fe2": "2 B at 2.05 Å (85° apart), 2 Si at 2.37 Å, 6 Fe at 2.54 to 2.77 Å and 4 Mo (2 at 2.65 and 2 at 2.67 Å)", "Si": "8 Fe at 2.37 Å [cube]", "B": "6 Fe at 2.05 Å and 3 Mo (1 at 2.43 and 2 at 2.65 Å)"}, "shortest_distances_of_other_pairs_Å": {"Si–Si": 2.77, "Mo–Si": 3.18}, "lowest_mixture_of_other_formulas": [{"formula": "Mo2FeB2", "space_group": "P4/mbm", "share_of_atoms": 0.5, "formation_energy_eV_per_atom": -0.451, "structure_is_from": "the Materials Project"}, {"formula": "Fe3Si", "space_group": "Pm-3n", "share_of_atoms": 0.286, "formation_energy_eV_per_atom": -0.217, "structure_is_from": "our own calculations"}, {"formula": "Fe13Si2", "space_group": "C2/m", "share_of_atoms": 0.214, "formation_energy_eV_per_atom": -0.133, "structure_is_by_analogy": true}], "energy_above_that_mixture_meV_per_atom": 158}, "notes_on_the_results": {"notes": ["The formation energy is relative to bcc Mo, ferromagnetic bcc Fe, diamond Si and α-rhombohedral B.", "The Fe₃Si in the mixture lies 15 meV per atom below a measured form, which is in space group Fm-3m (COD 9015475)."]}, "run_times": {"relaxation_and_ground_state": ["The learned potential PET-OMat, first guess at the structure, which DFT may not use (20 atoms): 9 s on 4 vCPUs (AMD EPYC).", "r²SCAN single point, 4 runs (20 atoms): from 18 s (224 k-points, light settings) to 29 s (40 k-points, spin-polarised) on 4 vCPUs (AMD EPYC), summing to 87 s.", "r²SCAN single point, 98 runs: from 10 s (20 atoms, 180 k-points, spin-polarised, light settings) to 1.8 min (20 atoms, 224 k-points, spin-polarised, light settings) on 16 vCPUs, summing to 73 min.", "r²SCAN relaxation, 5 runs: from 12 s (20 atoms, 180 k-points, 5 steps) to 69 s (40 atoms, 90 k-points, spin-polarised, 7 steps) on 16 vCPUs (AMD EPYC), summing to 3.3 min.", "r²SCAN single point with band energies (40 atoms, 250 k-points, bands at 77 k-points, spin-polarised): 1.9 min on 16 vCPUs (AMD EPYC).", "Together these used 21 vCPU-hours."]}}